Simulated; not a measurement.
{"formula": "SrMg3Pd2", "space_group": "P6/mmm", "property": "electric field gradients and quadrupole couplings", "method": {"name": "r²SCAN", "program": "our DFT code", "known_error": "In our tests on 74 crystals, 83 quadrupole couplings of various elements lay typically 10% from the measured ones, and within 25% four times in five, though small ones can be far off."}, "notes": ["The gradients are for atoms at rest. Vzz is the tensor's principal value of largest size. A coupling is the size of eQVzz/h, for the isotope's tabulated quadrupole moment Q (Stone, IAEA, INDC(NDS)-0833, 2021). A site's number counts its element's sites in the structure's order.", "The gradient at Pd is what is left of large parts that cancel. In our repeats of gradients over 0.3 × 10²¹ V/m² that passed our other checks, our DFT code's and VASP's sizes differed by over a quarter at 3 of 36 sites of Pd and 12 of 55 of Pt."], "caution": "Some of these results are doubtful; see the notes after them.", "structure": {"cell": {"a": 10.177, "c": 4.4}, "sites": [["Sr", "1a", 0, 0, 0], ["Sr", "2d", "1/3", "2/3", 0.5], ["Mg", "3f", 0.5, 0, 0], ["Mg", "6k", 0.2945, 0, 0.5], ["Pd", "6l", 0.1826, 0.3652, 0]], "relaxed_in": "r²SCAN", "starting_structure": "a calculated one from the Alexandria database"}, "values": {"sites": {"Sr1": {"Vzz_1e21_V_per_m2": 7.67, "asymmetry": 0.0, "isotope": "87Sr", "quadrupole_coupling_size_MHz": 56.5, "highest_NQR_line_MHz": 9.42}, "Sr2": {"Vzz_1e21_V_per_m2": null}, "Mg1": {"Vzz_1e21_V_per_m2": -2.02, "asymmetry": 0.72, "Vzz_axis": "at right angles to c", "isotope": "25Mg", "quadrupole_coupling_size_MHz": 9.74, "highest_NQR_line_MHz": 2.7}, "Mg2": {"Vzz_1e21_V_per_m2": 1.96, "asymmetry": 0.4, "Vzz_axis": "at right angles to c", "isotope": "25Mg", "quadrupole_coupling_size_MHz": 9.42, "highest_NQR_line_MHz": 2.74}, "Pd": {"Vzz_1e21_V_per_m2": -4.7, "asymmetry": 0.61, "isotope": "105Pd", "quadrupole_coupling_size_MHz": 75.1, "highest_NQR_line_MHz": 21.2}}}, "ground_state": {"method": "r²SCAN", "program": "our DFT code", "energy_above_hull_meV_per_atom": 10, "magnetic_order": "none"}, "notes_on_the_results": {"notes": ["In 10²¹ V/m², Vzz comes out as −0.37 (asymmetry 0.00) at Sr2. That isn't given as a value, since it changes much with the k-points.", "At Sr1 and Pd, a coarser mesh of k-points may change the gradient by up to a quarter, or by 0.04 × 10²¹ V/m² where it is small."]}, "run_times": {"this_property": ["Our DFT code, r²SCAN single point with electric field gradients (18 atoms, 735 k-points): 20 s on 16 vCPUs (AMD EPYC).", "Our DFT code, r²SCAN single point with electric field gradients (18 atoms, 275 k-points): 34 s on 4 vCPUs (AMD EPYC).", "Together these used 7.6 vCPU-minutes."]}}